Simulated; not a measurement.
{"formula": "Au2AgGe", "space_group": "Fm-3m", "property": "orbital make-up of the electronic states", "method": {"name": "r²SCAN, with Löwdin's projections of the states", "program": "our DFT code", "known_error": "In our tests on 61 crystals, our DFT code and VASP agreed within 0.05 eV on a centre and 1 point on a share nine times in ten, but another choice of orbitals often changes a share by 10 to 60% of itself, and typically moves a centre by 0.1 eV, or by 0.3 for an early metal's d and 0.7 for a metal's p."}, "notes": ["Our DFT code projects the states on free atoms' orbitals, made orthogonal by Löwdin's method, and our own script averages over energy, so counts and shares are approximate.", "A shell's centre is the mean energy of the middle 80% of its filled states, over all its element's atoms, and its marks are the means around their 10% and 90% points. Its count includes its share of the bonds, so a formally empty shell has one too.", "Energies are from the Fermi level, and states are counted down to −12 eV, or −17 for Ge 4s and Ge 4p. A shell may have gaps between its marks, so its centre is a mean and needn't be a level. Weight in a distant band can pull a mark far out, and the centre too.", "Densities of states are of both spins, and are converged to about 5%, except beside narrow peaks and in dips. Those at the Fermi level are averaged over about 0.1 eV, so beside a steep edge they take in its tail.", "The rest of the states lies in shells that aren't named, such as most elements' outer s, or in no orbital, as between the atoms. Most metals' empty p shells aren't projected on, so their neighbours' counts and shares take in part of that weight.", "These states are calculated without spin–orbit coupling, which would split Au 5d."], "structure": {"cell": {"a": 6.574}, "sites": [["Au", "8c", 0.25, 0.25, 0.25], ["Ag", "4a", 0, 0, 0], ["Ge", "4b", 0.5, 0.5, 0.5]], "relaxed_in": "r²SCAN", "starting_structure": "a calculated one from the Alexandria database"}, "values": {"filled_shells": {"Au 5d": {"electrons_per_atom": 9.7, "centre_eV": -4.66, "lower_mark_eV": -6.2, "upper_mark_eV": -3.0}, "Ag 4d": {"electrons_per_atom": 9.8, "centre_eV": -4.82, "lower_mark_eV": -6.3, "upper_mark_eV": -3.3}, "Ge 4s": {"electrons_per_atom": 1.8, "centre_eV": -8.0, "lower_mark_eV": -10.5, "upper_mark_eV": -1.5}, "Ge 4p": {"electrons_per_atom": 2.9, "centre_eV": -4.1, "lower_mark_eV": -7.1, "upper_mark_eV": -0.8}}, "states_at_the_fermi_level_per_eV_per_atom": 0.17, "mean_states_per_eV_per_atom_in_ranges_from_the_fermi_level": {"−1.5 to 0 eV": 0.29, "−0.3 to 0 eV": 0.18, "0 to 0.3 eV": 0.16, "0 to 1.5 eV": 0.29}, "shares_at_the_fermi_level_percent": {"Ge 4p": 48, "Au 5d": 15, "Ag 4d": 5, "Ge 4s": 1, "the rest": 31}, "states_at_the_fermi_level_per_eV_per_atom_of_its_element": {"Au 5d": 0.049, "Ag 4d": 0.035, "Ge 4s": 0.007, "Ge 4p": 0.32}}, "ground_state": {"method": "r²SCAN", "program": "our DFT code", "energy_above_hull_meV_per_atom": 132, "magnetic_order": "none"}, "notes_on_the_results": {"notes": ["Within 1.5 eV of the Fermi level the density of states, per eV and atom and averaged over about 0.1 eV, is highest (0.66) at the upper end of that range. Within 1.5 eV of the Fermi level it is lowest (0.15) at +0.70 eV."]}, "run_times": {"this_property": ["Our DFT code, r²SCAN single point with density of states (4 atoms, 9×9×9 k-mesh, 17×17×17 k-mesh for the density of states): 12 s on 4 vCPUs (AMD EPYC)."]}}